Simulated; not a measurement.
{"fragment": "cyclo[CCCHCHCH]", "formula": "C5H3", "face": "Al₃Ti(110)", "about": "Part of a network of reactions for the thermal atomic layer deposition of Al3Ti on itself. The slab was cut from the crystal at rev-vdW-DF2's lattice (a = 3.833, c = 8.610 Å), and is 8.1 Å thick, with its lowest 57% of atoms held and Al outermost. In rev-vdW-DF2 it had the lowest surface energy of 23 endings of 9 low-index faces that aren't polar, each in its smallest cell, at chemical potentials midway between those of the film's equilibria with its two neighbouring solids. In rev-vdW-DF2's tests of this slab with Cl, CO and an adatom, a finer k-mesh than the energies' moved an energy of adsorption by up to 0.03 eV (1.9%), a wider cell (where the site was the same) by 0.007 eV (0.5%), and more held layers by 0.07 eV (4.5%), where the percentages are of those energies' mean size.", "method": "Plane-wave PAW DFT. rev-vdW-DF2 made the structures and vibrations, from starts that learned potentials proposed, and r²SCAN+rVV10, optB88-vdW and RPBE are single points on those structures. optB88-vdW is close kin to rev-vdW-DF2, so their agreement shows little, and RPBE has no dispersion, so it binds large fragments too weakly. A star marks what is adsorbed. Each fragment is alone in its cell on a clean face, where a film that grows is crowded and rough. Energies are electronic, with no zero-point energy unless they say so. The slab is Al66Ti18, with its lowest 48 atoms held, in a cell of 1.40 nm² by 25 Å, with a dipole correction. Its k-mesh is 2×2 shifted for structures and 3×3 shifted for energies, which are extrapolated from a Gaussian smearing of 0.2 eV. Each energy had a search for lower electronic states. rev-vdW-DF2's also tested for a magnet, and the other methods have spin only where it found one. Free molecules and solids were relaxed in rev-vdW-DF2 too, in cells and meshes of their own, and each method has one cutoff for them and the slab. Atoms count as bonded within 1.22 times the sum of their covalent radii plus 0.1 Å, and hollows of different stacking aren't told apart. Wavenumbers are with the slab held still, so by the reduced mass the stretch of a bond to one of its atoms is too low, by up to about half where that atom is much the lighter.", "search": "The learned potential PET-MAD relaxed 112 starts, which were made by docking it at random sites. It then tried 96 changes to the lowest. Another learned potential relaxed 144 more starts. DFT relaxed 2 of the proposed structures.", "known_errors": ["Against 9 binding energies of H, O and small molecules on Ru, Rh and Ir, derived from measurements, the mean absolute error was 0.33 eV (29% of the mean size) in rev-vdW-DF2, 0.49 (43%) in r²SCAN+rVV10, 0.33 (29%) in optB88-vdW and 0.29 (25%) in RPBE. In rev-vdW-DF2, all of them were too strong. RPBE's error is mostly that of NH₃ and two alkanes, which it binds too weakly or not at all. In rev-vdW-DF2, 7 differences between them of over 0.2 eV (0.61 on average) were 25% off, and 100% had the right sign. So rev-vdW-DF2 missed our pass mark (0.2 eV and 25%, with differences under 50% off and 85% right in sign). Trends between faces are barely tested. No measured case had a halogen, a precursor or a large ligand, or was on Mo or a compound.", "A random 75 early fragments were searched again, about three times as hard and from another seed. In rev-vdW-DF2 that found a state over 0.1 eV lower (3% of a mean formation energy) in 6 of them, by at most 0.8 eV. The larger ones among them had had about 50 to 65 starts on PET-MAD, where later ones have 112."], "first_starts_that_became_something_else_on_PET-MAD": {"cyclo[CCCHCCH]* + H*": 1, "CHCHCHCC*": 1}, "formation_energy_eV": {"reaction": "5 CH4(g) → cyclo[CCCHCHCH]* + 8.5 H2(g)", "rev-vdW-DF2": 5.84, "r²SCAN+rVV10": 6.63, "optB88-vdW": 5.79, "RPBE": 7.27, "range": "1.48 eV, 23% of their mean size (0.84 eV without RPBE)", "signs": "agree"}, "in_rev-vdW-DF2": {"bonded": "C to 2 Al and 1 Ti (×2); C to 1 Al (×2)", "bonds_to_the_slab_Å": {"C1–Al(s)": [2.05, 2.33], "C1–Ti(s)": [2.41], "C2–Al(s)": [2.05, 2.33], "C2–Ti(s)": [2.41], "C3–Al(s)": [2.33], "C7–Al(s)": [2.33]}, "own_bonds_Å": {"C1–C2": 1.47, "C2–C3": 1.46, "C3–H4": 1.09, "C3–C5": 1.41, "C5–H6": 1.09, "C1–C7": 1.46, "C5–C7": 1.41, "C7–H8": 1.09}, "bader_charge_e": -2.39, "bader_charges_e": {"C1": -0.97, "C2": -0.97, "C3": -0.28, "H4": 0.04, "C5": -0.03, "H6": 0.04, "C7": -0.28, "H8": 0.04}, "work_function_eV": {"clean": 4.3, "with_it": 4.05}, "d_band_centre_of_the_bonded_atoms_when_clean_eV": 1.23, "largest_move_of_a_slab_atom_Å": 0.17, "wavenumbers_cm-1": "114 146 207 229 257 261 558 574 700 734 815 817 848 983 1026 1050 1079 1103 1266 1368 1380 3050 3050 3120", "poses_and_their_eV_above_it_on_the_structures_mesh": [["C to 2 Al and 1 Ti (×2); C to 1 Al (×2)", 0.0], ["C to 2 Al and 1 Ti; C to 3 Al and 1 Ti; C to 1 Al", 0.16]], "structure_Å": "C1 0.00 0.00 0.99; C2 0.00 1.47 0.99; C3 0.94 1.87 2.04; H4 1.01 2.88 2.46; C5 1.48 0.73 2.65; H6 2.17 0.73 3.50; C7 0.94 -0.41 2.03; H8 1.01 -1.42 2.46; Ti(s) 0.20 0.73 -1.30; Al(s) -1.25 -1.34 0.06; Al(s) 1.66 -1.32 0.02; Al(s) 1.66 2.79 0.02; Al(s) -1.25 2.80 0.06"}, "run_times": ["a search for a fragment's poses with the learned potential PET-MAD (92 atoms): 563 s on 16 vCPUs (AMD EPYC).", "relaxations with a learned potential, and not DFT (92 atoms): 18 s on one shared H100.", "rev-vdW-DF2 relaxation of a slab, 3 runs (84 to 92 atoms): 22 to 262 s each on 16 vCPUs (AMD EPYC, Intel Xeon).", "rev-vdW-DF2 single point on a slab, with a search for lower electronic states, 3 runs (84 to 92 atoms): 16 to 316 s each on 16 vCPUs (AMD EPYC, Intel Xeon).", "r²SCAN+rVV10 single point on a slab, with a search for lower electronic states, 2 runs (84 to 92 atoms): 87 to 176 s each on 16 vCPUs (AMD EPYC, Intel Xeon).", "optB88-vdW single point on a slab, with a search for lower electronic states, 2 runs (84 to 92 atoms): 23 to 66 s each on 16 vCPUs (AMD EPYC, Intel Xeon).", "RPBE single point on a slab, with a search for lower electronic states, 2 runs (84 to 92 atoms): 21 to 26 s each on 16 vCPUs (AMD EPYC).", "rev-vdW-DF2 force constants of an adsorbate by finite differences in the DFT code, 2 runs (92 atoms): 347 to 1,160 s each on 16 vCPUs (AMD EPYC, Intel Xeon)."]}